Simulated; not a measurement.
{"formula": "GeB3", "space_group": "Imma", "property": "electric field gradients and quadrupole couplings", "method": {"name": "r²SCAN", "program": "dft", "known_error": "In our tests on 74 crystals, 83 quadrupole couplings of various elements lay typically 10% from the measured ones, and within 25% four times in five, though small ones can be far off."}, "notes": ["The gradients are for atoms at rest. Vzz is the tensor's principal value of largest size. A coupling is the size of eQVzz/h, for the isotope's tabulated quadrupole moment Q (Stone, IAEA, INDC(NDS)-0833, 2021). A site's number counts its element's sites in the structure's order.", "The remaining notes are on the crystal's structure and ground state.", "The gap in r²SCAN is typically 20 to 30% too narrow, by our tests."], "caution": "Some of these results are doubtful; see the notes after them.", "structure": {"cell": {"a": 8.471, "b": 12.801, "c": 6.273}, "sites": [["Ge", "8h", 0, 0.1521, 0.0037], ["Ge", "8i", 0.2262, 0.25, 0.5595], ["B", "8h", 0, 0.0673, 0.7254], ["B", "8h", 0, 0.072, 0.2803], ["B", "16j", 0.1086, 0.1099, 0.5031], ["B", "16j", 0.1749, 0.0015, 0.3449]], "relaxed_in": "r²SCAN", "starting_structure": "a guess, made by putting other elements into another crystal's structure, and relaxing or resizing it with learned potentials"}, "values": {"sites": {"Ge1": {"Vzz_1e21_V_per_m2": -28.1, "asymmetry": 0.7, "isotope": "73Ge", "quadrupole_coupling_size_MHz": 133, "highest_NQR_line_MHz": 21.3}, "Ge2": {"Vzz_1e21_V_per_m2": 18.9, "asymmetry": 0.46, "isotope": "73Ge", "quadrupole_coupling_size_MHz": 89.3, "highest_NQR_line_MHz": 14.6}, "B1": {"Vzz_1e21_V_per_m2": 0.161, "asymmetry": 0.14, "Vzz_axis": "at 61° to its shortest bond (to B)", "isotope": "11B", "quadrupole_coupling_size_MHz": 0.158, "highest_NQR_line_MHz": 0.079}, "B2": {"Vzz_1e21_V_per_m2": -0.197, "asymmetry": 0.86, "Vzz_axis": "at 43° to its shortest bond (to B)", "isotope": "11B", "quadrupole_coupling_size_MHz": 0.193, "highest_NQR_line_MHz": 0.108}, "B3": {"Vzz_1e21_V_per_m2": 0.28, "asymmetry": 0.73, "Vzz_axis": "towards a neighbouring B", "isotope": "11B", "quadrupole_coupling_size_MHz": 0.271, "highest_NQR_line_MHz": 0.147}, "B4": {"Vzz_1e21_V_per_m2": -1.39, "asymmetry": 0.22, "Vzz_axis": "towards a neighbouring B", "isotope": "11B", "quadrupole_coupling_size_MHz": 1.36, "highest_NQR_line_MHz": 0.687}}}, "ground_state": {"method": "r²SCAN", "program": "dft", "energy_above_hull_meV_per_atom": 0, "magnetic_order": "none"}, "notes_on_the_results": {"notes": ["By Löwdin's projections, B2's p orbital along the axis of Vzz holds 0.90 electrons, and the two across it 0.78 each on average; B3's p orbital along the axis of Vzz holds 0.79 electrons, and the two across it 0.82 each on average; B4's p orbital along the axis of Vzz holds 0.93 electrons, and the two across it 0.71 each on average. These counts move charge from anions to cations, so they compare only between sites with like neighbours, and to about 0.03 electron. In our tests such counts followed large changes of a gradient, but not always those of about 10%.", "Where the asymmetry is near 1, Vzz's sign and axis say little."]}, "run_times": {"this_property": ["r²SCAN single point with electric field gradients (32 atoms, 135 k-points): 8 s on 16 vCPUs (AMD EPYC).", "r²SCAN single point (32 atoms, 135 k-points): 27 s on 16 vCPUs (AMD EPYC).", "Together these used 9.3 vCPU-minutes."]}}